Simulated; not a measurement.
{"formula": "V12Al3Sn", "space_group": "Pmmm", "property": "Mössbauer parameters", "of": {"nucleus": "119Sn"}, "method": {"name": "r²SCAN", "program": "dft", "known_error": "In our tests its isomer shifts missed 27 measured ones by 0.12 mm/s on average, and its splittings were typically a quarter off, and too large for tin(II)."}, "notes": ["The parameters are for atoms at rest. Velocities are for the γ ray of 23.87 keV. The splitting has the sign of eQVzz, for the excited level's tabulated quadrupole moment Q of −132 mb (Stone, IAEA, INDC(NDS)-0833, 2021).", "The hyperfine field rests on the calculated magnetic order, leaves out its orbital and dipolar parts, and isn't given as a value. At Sb in Pd₂MnSb it was 15% too large (Phys. Rev. C 13, OSTI 7362589).", "The isomer shift is against CaSnO₃ or SnO₂, from the density at the nucleus by a straight line that is fitted to the measured shifts of 27 sites. How well it ranks similar crystals hasn't been tested.", "Spin–orbit coupling is left out, which can move the gradients at and beside Sn. In our tests it moved some heavy elements' by next to nothing, and Bi's in Bi₂Se₃ by over half.", "The gradients are those of the magnetic state, whose order, uneven filling of the orbitals or slight distortion can give a site a gradient or an asymmetry that the structure's symmetry forbids.", "The remaining notes are on the crystal's structure and ground state.", "r²SCAN can give a metal moments that are too large, or that the real one lacks, and can choose the wrong order."], "caution": "The crystal's structure or ground state is in some doubt; see the notes after the results.", "values": {"sites": {"Sn": {"isomer_shift_mm_per_s": 1.49, "quadrupole_splitting_mm_per_s": -0.19, "Vzz_1e21_V_per_m2": 2.21, "asymmetry": 0.37, "Vzz_axis": "along c", "contact_hyperfine_field_T": null}}}, "structure": {"cell": {"a": 4.873, "b": 4.867, "c": 9.644}, "sites": [["V", "2i", 0.2603, 0, 0], ["V", "2j", 0.2401, 0, 0.5], ["V", "2r", 0, 0.5, 0.1248], ["V", "2r", 0, 0.5, 0.3687], ["V", "4v", 0.5, 0.2397, 0.2419], ["Al", "1f", 0.5, 0.5, 0], ["Al", "2q", 0, 0, 0.2494], ["Sn", "1h", 0.5, 0.5, 0.5]], "relaxed_in": "r²SCAN", "starting_structure": "a calculated one from the Alexandria database"}, "ground_state": {"method": "r²SCAN", "program": "dft", "energy_above_hull_meV_per_atom": 86, "magnetic_order": "antiferromagnetic"}, "notes_on_the_results": {"notes": ["At Sn the calculation gives a contact hyperfine field of zero.", "By Löwdin's projections, Sn's valence shell holds 1.33 s and 3.40 p electrons, of which the p orbital along the axis of Vzz holds 1.13 electrons, and the two across it 1.14 each on average. These counts move charge from anions to cations, so they compare only between sites with like neighbours, and to about 0.03 electron. In our tests an imbalance of under 0.2 electron followed the gradient poorly. In a few test crystals an s electron was worth about +3.6 mm/s of shift, and a p electron −0.4.", "The remaining notes are on the crystal's structure and ground state.", "In its magnetic order, a distortion shifts atoms by up to 0.02 Å, which is averaged out in the structure that is given."]}, "run_times": {"this_property": ["r²SCAN single point with electric field gradients, 2 runs (32 atoms, spin-polarised): 3.4 min (108 k-points) and 4.5 min (224 k-points) on 16 vCPUs.", "r²SCAN single point (32 atoms, 192 k-points, spin-polarised): 6.1 min on 16 vCPUs (Intel Xeon).", "Together these used 3.7 vCPU-hours."]}}